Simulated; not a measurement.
{"formula": "ScFeZn", "space_group": "Imma", "property": "magnetic moments under pressure", "method": {"name": "r²SCAN, from cells of slightly less and more volume with the shape and atoms relaxed, at 0 K", "program": "dft", "known_error": "In our tests of r²SCAN on three strongly magnetic metals, the net moment's fall with pressure was within 12% of the measured one in two of them, but three times too small in YFe₂, and in 29 crystals whose d ln m/d ln V was 1 or more, another meta-GGA found no magnetic order in half, and typically differed by a factor of two in the rest."}, "notes": ["The remaining notes are on the crystal's structure and ground state.", "r²SCAN puts the magnetic metals Cr, Fe and Co too low in energy beside many of their compounds, so one that has been made can seem unstable, most of all where that element is among its competing phases.", "r²SCAN can give a metal moments that are too large, or that the real one lacks, and can choose the wrong order."], "caution": "The crystal's structure or ground state is in some doubt; see the notes after the results.", "values": {"log_moment_slope_with_log_volume": 1.09, "hydrostatic_bulk_modulus_GPa": 95.5}, "structure": {"cell": {"a": 5.053, "b": 5.14, "c": 7.247}, "sites": [["Sc", "4e", 0, 0.25, 0.6171], ["Fe", "4c", 0.25, 0.25, 0.25], ["Zn", "4a", 0, 0, 0]], "relaxed_in": "r²SCAN", "starting_structure": "a calculated one from the Alexandria database"}, "ground_state": {"method": "r²SCAN", "program": "dft", "energy_above_hull_meV_per_atom": 91, "magnetic_order": "antiferromagnetic"}, "notes_on_the_results": {"notes": ["With 2% less and more volume (steps of 0.02 in ln V), and the shape and atoms relaxed, in the same magnetic order, the pressure changes by +1.98 and −1.84 GPa, which is a bulk modulus of 95.5 GPa. Each 1% of volume changes a by 0.31%, b by 0.39% and c by 0.31%.", "The integral of the spin density's size, which is 1.16 μB per atom, changes by −2.26% when squeezed and by +2.10% when stretched, so d ln m/d ln V is 1.09.", "The remaining notes are on the crystal's structure and ground state.", "In its magnetic order, a distortion shifts atoms by up to 0.02 Å, which is averaged out in the structure that is given."]}, "run_times": {"this_property": ["r²SCAN relaxation in a fixed cell, 6 runs (24 atoms, 240 k-points, spin-polarised): from 52 s (4 steps) to 2.7 min (2 steps) on 16 vCPUs, summing to 12 min."]}}